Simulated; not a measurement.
{"material": "amorphous Hf₀.₉Sc₀.₁O₁.₉₅ on GaN", "family": "amorphous insulators on GaN and silicon carbide", "design": {"channel": "GaN", "host": "Hf", "guest": "Sc", "share": 0.1, "nitrogen": 0}, "what": "one cell of amorphous Hf₀.₉Sc₀.₁O₁.₉₅", "formula": "Hf32Sc4O70", "method": "Quenched from the melt with the learned potential PET-MAD, which also gave the vibrations, and relaxed with its cell in r²SCAN (our DFT code). The gap with vibrations is from one snapshot, so its difference from the gap at rest is noisy. A gap is at Γ. It passes over one filled level for every 20 anions, and up to as many empty ones that are spread over fewer than ten atoms. The optical permittivity is from r²SCAN in VASP.", "check_against_measurements": {"summary": "Barriers for holes were compared with 18 photoemission values from three groups, mostly of simple oxides on GaN. A change of insulator within one group's values was 0.63 eV off, against 1.03 eV for predicting no change, but among the metal oxides alone it was hardly better than predicting no change. Barriers for electrons failed the same check (1.6 eV off, no better than no change), and oxynitrides, the interface's own dipole and the other properties are unchecked.", "properties": {"barrier for holes": {"bar": "missed, with an error in a change of 0.63 eV, where 0.5 was allowed and predicting no change gives 1.03", "least_change_taken_as_resolved": "0.65 eV"}}, "failed": {"barrier for electrons": "an error in a change of 1.63 eV, against a bar of 0.50 and 1.60 for predicting no change"}}, "known_limit": "Against 12 measured cases on GaN and SiC, ten of this method's conduction edges were within about 0.8 eV, as often high as low. MgO's was about 3 eV too low, and that of an oxide of Al and Ti 1.5 eV too high. So a change in the barrier for electrons between insulators was no better than predicting none.", "caveats": ["By our own rule, a cell is partly crystallised if its cations' strongest Bragg peak is over half a perfect crystal's. Glassy ones have 0.15 to 0.4 of it, and some lie between.", "The hybrid's gaps of these glasses can miss those of real films by about 2 eV either way. Silica's is 9.9 eV against a measured 8.9 (Afanas'ev and Stesmans, 2000), and MgO's barriers on GaN are 2.3 eV for holes and 0.1 for electrons, against a measured 1.2 and 2.8 (Supardan and colleagues, 2019)."], "quench_ps": 13.8, "partly_crystallised": false, "density_g_cm3": 8.564, "optical_permittivity_zz": 4.155, "gap_ev": {"r2scan": 4.623, "hse06": 5.725, "dielectric_dependent_pbe0": 6.394, "dielectric_dependent_pbe0_with_vibrations": 5.83}, "cations": {"Hf": {"anions_around": 6.312, "median_bond_angstrom": 2.105}, "Sc": {"anions_around": 6.5, "median_bond_angstrom": 2.13}}, "largest_force_left_ev_angstrom": 0.056, "structure_from_learned_potential": {"lattice_angstrom": [[11.138, 0.0, 0.0], [0.0, 11.138, 0.0], [0.0, 0.0, 11.138]], "sites_fractional": [["O", 0.3353, 0.812, 0.163], ["O", 0.3044, 0.3875, 0.412], ["O", 0.1097, 0.2868, 0.9211], ["O", 0.5029, 0.5768, 0.0027], ["O", 0.3714, 0.7293, 0.4953], ["O", 0.5653, 0.6498, 0.334], ["Hf", 0.2752, 0.427, 0.5942], ["Hf", 0.9639, 0.941, 0.4068], ["Hf", 0.706, 0.705, 0.4233], ["Hf", 0.1837, 0.3948, 0.0554], ["Hf", 0.4451, 0.4771, 0.8605], ["Hf", 0.4307, 0.7827, 0.3247], ["Hf", 0.5314, 0.1818, 0.8297], ["O", 0.1786, 0.1559, 0.3643], ["O", 0.1838, 0.5759, 0.1247], ["O", 0.3042, 0.9589, 0.6287], ["Hf", 0.7922, 0.9768, 0.8521], ["O", 0.3694, 0.1093, 0.8734], ["O", 0.5269, 0.0208, 0.7318], ["Hf", 0.6747, 0.2867, 0.2448], ["O", 0.0167, 0.4132, 0.438], ["O", 0.8924, 0.3168, 0.8416], ["Sc", 0.6858, 0.5093, 0.0465], ["Hf", 0.2291, 0.1104, 0.5339], ["O", 0.187, 0.2668, 0.6083], ["O", 0.2992, 0.7316, 0.8995], ["O", 0.1285, 0.4618, 0.7182], ["O", 0.8313, 0.5803, 0.4189], ["O", 0.7661, 0.577, 0.8932], ["Sc", 0.8554, 0.736, 0.9544], ["Sc", 0.3414, 0.6569, 0.057], ["Hf", 0.0109, 0.6119, 0.4889], ["O", 0.5807, 0.8748, 0.2236], ["Hf", 0.956, 0.9757, 0.1074], ["O", 0.0294, 0.6386, 0.9266], ["O", 0.465, 0.8058, 0.7089], ["O", 0.9569, 0.8945, 0.8743], ["O", 0.5322, 0.3373, 0.9206], ["Hf", 0.2013, 0.5124, 0.3113], ["O", 0.4969, 0.2893, 0.3022], ["O", 0.044, 0.7827, 0.4612], ["O", 0.6506, 0.0646, 0.4942], ["O", 0.3714, 0.0776, 0.2125], ["Hf", 0.2439, 0.9594, 0.2102], ["O", 0.5692, 0.5375, 0.7395], ["O", 0.8167, 0.6171, 0.108], ["O", 0.843, 0.9735, 0.2507], ["Hf", 0.0686, 0.9412, 0.7436], ["O", 0.2681, 0.2339, 0.0748], ["O", 0.0881, 0.9821, 0.5524], ["Hf", 0.6052, 0.9733, 0.0712], ["O", 0.4785, 0.9026, 0.9763], ["O", 0.8415, 0.3203, 0.3117], ["Hf", 0.4733, 0.4781, 0.3173], ["O", 0.4223, 0.3436, 0.7023], ["O", 0.7471, 0.3271, 0.0766], ["O", 0.0683, 0.95, 0.2675], ["O", 0.3355, 0.5684, 0.7078], ["O", 0.7994, 0.8565, 0.4303], ["O", 0.402, 0.1264, 0.5013], ["Hf", 0.1674, 0.6284, 0.8144], ["O", 0.0925, 0.1228, 0.7697], ["O", 0.6815, 0.3063, 0.4675], ["O", 0.1434, 0.35, 0.24], ["O", 0.8573, 0.0302, 0.6913], ["O", 0.486, 0.491, 0.5077], ["Hf", 0.6814, 0.9786, 0.3377], ["Hf", 0.3226, 0.246, 0.2578], ["Hf", 0.3807, 0.9069, 0.8302], ["Hf", 0.8383, 0.4053, 0.4785], ["O", 0.7437, 0.4647, 0.6243], ["O", 0.6233, 0.4591, 0.2177], ["Hf", 0.036, 0.3014, 0.7413], ["Sc", 0.2151, 0.8172, 0.5303], ["O", 0.9063, 0.285, 0.6045], ["Hf", 0.998, 0.6138, 0.1238], ["O", 0.9989, 0.4287, 0.0719], ["Hf", 0.9063, 0.2761, 0.012], ["O", 0.6527, 0.2258, 0.6957], ["O", 0.5572, 0.8668, 0.442], ["O", 0.3507, 0.618, 0.2885], ["Hf", 0.5871, 0.3794, 0.6147], ["O", 0.9222, 0.6212, 0.6444], ["O", 0.3455, 0.4226, 0.1858], ["Hf", 0.4728, 0.6565, 0.6217], ["O", 0.2056, 0.9486, 0.8562], ["O", 0.9089, 0.1153, 0.4375], ["O", 0.8902, 0.0914, 0.9719], ["O", 0.9778, 0.1779, 0.164], ["O", 0.042, 0.6053, 0.2996], ["O", 0.2737, 0.4948, 0.9279], ["O", 0.975, 0.7943, 0.0981], ["Hf", 0.7851, 0.1496, 0.5826], ["O", 0.7631, 0.7982, 0.7997], ["O", 0.6532, 0.6915, 0.5867], ["O", 0.7583, 0.8934, 0.0227], ["Hf", 0.7606, 0.6231, 0.7239], ["Hf", 0.4829, 0.9823, 0.5673], ["Hf", 0.2009, 0.1239, 0.9344], ["O", 0.1399, 0.7701, 0.6987], ["O", 0.6465, 0.107, 0.206], ["O", 0.2918, 0.9041, 0.3807], ["O", 0.6494, 0.0865, 0.9267], ["O", 0.1391, 0.0168, 0.0658], ["O", 0.1885, 0.5726, 0.4968], ["Hf", 0.0125, 0.2473, 0.3215]]}, "structure_after_r2scan": {"lattice_angstrom": [[10.936, -0.027, 0.122], [-0.027, 11.328, -0.106], [0.122, -0.106, 10.977]], "sites_fractional": [["O", 0.3312, 0.81, 0.1687], ["O", 0.3045, 0.3848, 0.4062], ["O", 0.1033, 0.2801, 0.9195], ["O", 0.4948, 0.5789, 0.0051], ["O", 0.3683, 0.7335, 0.4996], ["O", 0.5634, 0.6498, 0.3368], ["Hf", 0.2802, 0.4253, 0.5908], ["Hf", 0.9713, 0.9356, 0.4032], ["Hf", 0.7135, 0.7011, 0.4149], ["Hf", 0.1752, 0.3924, 0.05], ["Hf", 0.4387, 0.4852, 0.8571], ["Hf", 0.4301, 0.7834, 0.3294], ["Hf", 0.5414, 0.2004, 0.8249], ["O", 0.2052, 0.1421, 0.3491], ["O", 0.1728, 0.5657, 0.1267], ["O", 0.3258, 0.9545, 0.6386], ["Hf", 0.7627, 0.9766, 0.8611], ["O", 0.3739, 0.1406, 0.8312], ["O", 0.635, 0.0316, 0.721], ["Hf", 0.6725, 0.2865, 0.2487], ["O", 0.0232, 0.408, 0.4275], ["O", 0.885, 0.2943, 0.8365], ["Sc", 0.6728, 0.4951, 0.0409], ["Hf", 0.254, 0.1006, 0.5293], ["O", 0.1982, 0.2577, 0.598], ["O", 0.2803, 0.7157, 0.9137], ["O", 0.1265, 0.4496, 0.7165], ["O", 0.8369, 0.5765, 0.431], ["O", 0.7562, 0.5824, 0.8976], ["Sc", 0.8164, 0.7462, 0.9779], ["Sc", 0.3328, 0.6438, 0.0778], ["Hf", 0.0146, 0.6177, 0.4929], ["O", 0.5654, 0.8821, 0.2245], ["Hf", 0.9678, 0.9753, 0.0945], ["O", 0.0231, 0.6291, 0.934], ["O", 0.4847, 0.8183, 0.7133], ["O", 0.945, 0.9019, 0.9002], ["O", 0.5479, 0.3558, 0.9133], ["Hf", 0.1916, 0.5027, 0.311], ["O", 0.4908, 0.2872, 0.2945], ["O", 0.049, 0.784, 0.4714], ["O", 0.6753, 0.0705, 0.4815], ["O", 0.3936, 0.0775, 0.1769], ["Hf", 0.253, 0.9651, 0.2105], ["O", 0.5695, 0.5503, 0.7383], ["O", 0.7989, 0.6124, 0.1181], ["O", 0.8525, 0.9767, 0.2448], ["Hf", 0.0483, 0.9458, 0.7502], ["O", 0.2819, 0.2419, 0.0557], ["O", 0.1047, 0.9798, 0.5572], ["Hf", 0.5493, 0.9946, 0.0785], ["O", 0.4305, 0.9265, 0.963], ["O", 0.8417, 0.2917, 0.3247], ["Hf", 0.4695, 0.4782, 0.3203], ["O", 0.4232, 0.3585, 0.7023], ["O", 0.7459, 0.3226, 0.0793], ["O", 0.0775, 0.9364, 0.2602], ["O", 0.3327, 0.5798, 0.7115], ["O", 0.8064, 0.8501, 0.4186], ["O", 0.432, 0.1178, 0.5266], ["Hf", 0.1477, 0.6179, 0.8074], ["O", 0.0913, 0.1212, 0.7674], ["O", 0.6592, 0.3642, 0.4416], ["O", 0.1463, 0.3382, 0.2339], ["O", 0.8759, 0.0168, 0.7013], ["O", 0.466, 0.5022, 0.5148], ["Hf", 0.6878, 0.977, 0.3253], ["Hf", 0.3262, 0.2473, 0.2372], ["Hf", 0.3397, 0.8596, 0.829], ["Hf", 0.8429, 0.4005, 0.4774], ["O", 0.7595, 0.4639, 0.6342], ["O", 0.6174, 0.4561, 0.2131], ["Hf", 0.0356, 0.2905, 0.7345], ["Sc", 0.2189, 0.8288, 0.5398], ["O", 0.9044, 0.2747, 0.597], ["Hf", 0.9835, 0.6115, 0.1224], ["O", 0.9883, 0.4241, 0.0742], ["Hf", 0.9046, 0.2653, 0.0116], ["O", 0.6521, 0.2464, 0.6778], ["O", 0.565, 0.8675, 0.45], ["O", 0.3451, 0.6177, 0.2878], ["Hf", 0.5904, 0.4004, 0.6119], ["O", 0.9478, 0.6253, 0.6664], ["O", 0.3451, 0.4274, 0.1807], ["Hf", 0.4752, 0.6644, 0.6217], ["O", 0.1949, 0.9586, 0.8563], ["O", 0.9358, 0.1048, 0.4428], ["O", 0.8666, 0.0876, 0.9813], ["O", 0.9861, 0.172, 0.1602], ["O", 0.038, 0.6078, 0.3019], ["O", 0.2634, 0.4884, 0.9207], ["O", 0.9531, 0.7906, 0.1034], ["Hf", 0.7873, 0.1335, 0.6046], ["O", 0.767, 0.7963, 0.7988], ["O", 0.6618, 0.6852, 0.582], ["O", 0.7029, 0.8916, 0.0141], ["Hf", 0.77, 0.6279, 0.7286], ["Hf", 0.5148, 0.9756, 0.5908], ["Hf", 0.2144, 0.1294, 0.9207], ["O", 0.1532, 0.7799, 0.7136], ["O", 0.6453, 0.1091, 0.211], ["O", 0.3029, 0.9188, 0.3855], ["O", 0.6218, 0.1006, 0.9454], ["O", 0.1525, 0.0256, 0.0658], ["O", 0.1873, 0.5657, 0.4999], ["Hf", 0.0179, 0.2318, 0.3245]]}, "run_times": ["r²SCAN and HSE06 on the channel's crystal in our DFT code (4 atoms): 11 s on 16 vCPUs (Intel Xeon).", "melt, quench and vibrations of the glass with PET-MAD, 6 runs (106 atoms): 2,211 to 2,326 s each on 4 vCPUs (AMD EPYC).", "r²SCAN relaxation of the glass in our DFT code, 6 runs (106 atoms): 157 to 809 s each on 16 vCPUs (AMD EPYC, Intel Xeon).", "levels of the glass in our DFT code, once with HSE06 and twice with dielectric-dependent PBE0, 6 runs (106 atoms): 526 to 819 s each on 16 vCPUs (AMD EPYC, Intel Xeon).", "melt and quench of the insulator on the channel with PET-MAD, 10 runs (283 atoms): 843 to 2,110 s each on 16 vCPUs (AMD EPYC, Intel Xeon).", "r²SCAN relaxation of the stack in our DFT code, 10 runs (373 atoms): 414 to 1,133 s each on 16 vCPUs (AMD EPYC, Intel Xeon)."]}